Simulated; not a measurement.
{"series": "H replaced by Cl (1/2 for each (1×1) cell), on H-ended (110) faces of the class: group IV", "what_changes": "the material, and with it the slab's cell and thickness", "about": "These values are gathered from the members' own records, and the series may have further members that aren't given here. A pair of members is compared in the methods that have both. The methods disagree on it if two put it in opposite orders, each by more than any stated margin, and it's otherwise too close to tell if one is within that margin. Signs are counted likewise. A percentage is null where the mean size is within the margin. Agreement between methods doesn't show that they're right.", "quantities": [{"quantity": "the mean energy of H(surface) + HCl(g) → Cl(surface) + H₂(g), in eV", "methods_and_checks": ["r²SCAN+rVV10, on the lowest structures that a search on learned potentials and DFT's relaxations found. A mean or a change counts from the starting surface. RPBE, rev-vdW-DF2 and HSE06 are single points on the r²SCAN+rVV10 structures and lattice, and of those only rev-vdW-DF2 has dispersion. The cell keeps the untreated lattice, so a modified layer can be strained. Energies have no zero-point, thermal or spin–orbit terms, and none is a barrier. Against measurements, r²SCAN+rVV10 overbound atoms on metals by a mean 12% of their bonds (28% for halogens), where RPBE erred by 5%, and its shifts of levels were off by 38%. Both missed our marks. No binding energy was checked on a semiconductor."], "members": [{"member": "Ge(110), with one H on each top Ge atom, at 2.2 per nm²", "note": "The added atoms lie on the surface, and break none of its back bonds.", "r²SCAN+rVV10": -0.73, "RPBE": -0.47, "rev-vdW-DF2": -0.75, "HSE06": -0.5}, {"member": "Si(110), with one H on each top Si atom, at 2.4 per nm²", "note": "The added atoms lie on the surface, and break none of its back bonds.", "r²SCAN+rVV10": -0.83, "RPBE": -0.55, "rev-vdW-DF2": -0.83, "HSE06": -0.61}], "agreement": {"margin": 0.03, "all methods": {"on_each_member's_sign": {"agree": 2, "disagree": 0}, "on_each_pair's_order": {"agree": 1, "disagree": 0}}, "RPBE against r²SCAN+rVV10": {"on_each_member's_sign": {"agree": 2, "disagree": 0}, "on_each_pair's_order": {"agree": 1, "disagree": 0}, "mean_difference": 0.27, "mean_absolute_difference_as_percent_of_the_mean_size": 34.6, "mean_absolute_difference_in_changes_between_members_as_percent_of_their_mean_size": 20.0}, "rev-vdW-DF2 against r²SCAN+rVV10": {"on_each_member's_sign": {"agree": 2, "disagree": 0}, "on_each_pair's_order": {"agree": 1, "disagree": 0}, "mean_difference": -0.01, "mean_absolute_difference_as_percent_of_the_mean_size": 1.3, "mean_absolute_difference_in_changes_between_members_as_percent_of_their_mean_size": 20.0}, "HSE06 against r²SCAN+rVV10": {"on_each_member's_sign": {"agree": 2, "disagree": 0}, "on_each_pair's_order": {"agree": 1, "disagree": 0}, "mean_difference": 0.225, "mean_absolute_difference_as_percent_of_the_mean_size": 28.8, "mean_absolute_difference_in_changes_between_members_as_percent_of_their_mean_size": 10.0}}}, {"quantity": "the rise of the vacuum level over the slab's inside, in eV", "methods_and_checks": ["r²SCAN+rVV10, on the lowest structures that a search on learned potentials and DFT's relaxations found. A mean or a change counts from the starting surface. RPBE, rev-vdW-DF2 and HSE06 are single points on the r²SCAN+rVV10 structures and lattice, and of those only rev-vdW-DF2 has dispersion. The cell keeps the untreated lattice, so a modified layer can be strained. Energies have no zero-point, thermal or spin–orbit terms, and none is a barrier. Against measurements, r²SCAN+rVV10 overbound atoms on metals by a mean 12% of their bonds (28% for halogens), where RPBE erred by 5%, and its shifts of levels were off by 38%. Both missed our marks. No binding energy was checked on a semiconductor."], "members": [{"member": "Ge(110), with one H on each top Ge atom, at 2.2 per nm²", "r²SCAN+rVV10": 0.67, "RPBE": 0.64, "rev-vdW-DF2": 0.65, "HSE06": 0.7}, {"member": "Si(110), with one H on each top Si atom, at 2.4 per nm²", "r²SCAN+rVV10": 0.47, "RPBE": 0.45, "rev-vdW-DF2": 0.46, "HSE06": 0.5}], "agreement": {"margin": 0.03, "all methods": {"on_each_member's_sign": {"agree": 2, "disagree": 0}, "on_each_pair's_order": {"agree": 1, "disagree": 0}}, "RPBE against r²SCAN+rVV10": {"on_each_member's_sign": {"agree": 2, "disagree": 0}, "on_each_pair's_order": {"agree": 1, "disagree": 0}, "mean_difference": -0.025, "mean_absolute_difference_as_percent_of_the_mean_size": 4.4, "mean_absolute_difference_in_changes_between_members_as_percent_of_their_mean_size": 5.0}, "rev-vdW-DF2 against r²SCAN+rVV10": {"on_each_member's_sign": {"agree": 2, "disagree": 0}, "on_each_pair's_order": {"agree": 1, "disagree": 0}, "mean_difference": -0.015, "mean_absolute_difference_as_percent_of_the_mean_size": 2.6, "mean_absolute_difference_in_changes_between_members_as_percent_of_their_mean_size": 5.0}, "HSE06 against r²SCAN+rVV10": {"on_each_member's_sign": {"agree": 2, "disagree": 0}, "on_each_pair's_order": {"agree": 1, "disagree": 0}, "mean_difference": 0.03, "mean_absolute_difference_as_percent_of_the_mean_size": 5.3, "mean_absolute_difference_in_changes_between_members_as_percent_of_their_mean_size": 0.0}}}]}